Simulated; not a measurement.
{"formula": "SiOCl2", "space_group": "P-1", "property": "spin–orbit splittings at the band edges", "method": {"name": "r²SCAN with spin–orbit coupling", "program": "dft", "known_error": "In our tests on 11 semiconductors with no atom heavier than tellurium, r²SCAN's split-off energies were typically 5% under the measured ones (in Carrier and Wei, arXiv:cond-mat/0403409), while its gaps are usually too narrow, and its spin splittings have had only one test against measurement (Sakano et al., arXiv:1205.3005)."}, "notes": ["The bands, and so the gap, were made self-consistent with spin–orbit coupling, with no atom moved.", "The crystal has an inversion, which with time reversal keeps every level twofold, so no band's spins are split.", "Coordinates of k are in the reciprocal axes of the conventional cell.", "The remaining notes are on the crystal's structure and ground state.", "In a crystal of molecules, the gap in r²SCAN+rVV10 was typically 35 to 45% narrower than by G₀W₀ in our tests."], "values": {"r²SCAN_gap_without_the_coupling_eV": 6.3, "r²SCAN_gap_with_the_coupling_eV": 6.3, "valence_top_at": "zone-boundary point k = (0, 0.5, 0.5)", "conduction_bottom_at": "Γ", "valence_spin_splitting_meV": 0, "valence_spin_splitting_coefficient_α_eV_Å": 0, "conduction_spin_splitting_meV": 0, "conduction_spin_splitting_coefficient_α_eV_Å": 0}, "structure": {"cell": {"a": 5.906, "b": 8.032, "c": 8.078, "alpha": 77.87, "beta": 81.7, "gamma": 72.67}, "sites": [["Si", "2i", 0.0241, 0.3234, 0.2529], ["Si", "2i", 0.1152, 0.6859, 0.1135], ["O", "2i", 0.043, 0.6891, 0.9289], ["O", "2i", 0.1078, 0.5007, 0.2354], ["Cl", "2i", 0.1185, 0.1132, 0.7852], ["Cl", "2i", 0.265, 0.6663, 0.578], ["Cl", "2i", 0.2921, 0.111, 0.3325], ["Cl", "2i", 0.4471, 0.7149, 0.0945]], "relaxed_in": "r²SCAN+rVV10", "starting_structure": "a measured one from the Crystallography Open Database"}, "ground_state": {"method": "r²SCAN+rVV10", "program": "dft", "energy_above_hull_meV_per_atom": 16, "magnetic_order": "none"}, "notes_on_the_results": {"notes": ["Without the coupling, neither edge is a threefold level that lies clear of the other bands, so no split-off energy is given.", "The remaining notes are on the crystal's structure and ground state.", "An estimate puts this formula's other structure higher. It rests on a stored DFT result in the DFT code's r²SCAN+D4, shifted by a fit to the scale of the DFT code's r²SCAN+rVV10. Only the shift depends on a structure that a learned potential relaxed."]}, "run_times": {"this_property": ["r²SCAN single point (16 atoms, 36 k-points): 18 s on 4 vCPUs (Intel Xeon).", "r²SCAN single point (16 atoms, 112 k-points): 12 s on 16 vCPUs (Intel Xeon).", "r²SCAN single point with band energies, 3 runs (16 atoms, 36 k-points): from 7 s (bands at 15 k-points) to 13 s (bands at 112 k-points) on 16 vCPUs (Intel Xeon), summing to 28 s.", "r²SCAN+SOC single point with band energies (16 atoms, 36 k-points, with a search for the band edges over many further k-points): 27 s on 16 vCPUs (Intel Xeon).", "Together these used 19 vCPU-minutes."]}}